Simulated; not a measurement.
{"formula": "SrIn2O4", "space_group": "Pnma", "property": "relaxed structure and ground state", "method": {"name": "optB86b-vdW", "program": "VASP 6.6.1", "in_general": "The crystal is relaxed with density functional theory in VASP, a plane-wave PAW code, using optB86b-vdW, a nonlocal van der Waals functional, with spin. DFT starts from a learned potential's guess (PET-MAD or PET-OMat) where that lies near the starting structure, and from the starting structure too where the guess goes far. A few collinear magnetic orders are tried wherever a moment survives, and the relaxation keeps the starting symmetry unless such an order lowers it. All this is at 0 K, for perfectly ordered crystals, without zero-point energy, spin–orbit coupling or a Hubbard U. VASP gives the energies, forces and stresses, and our own optimiser moves the atoms and the cell, with the stress corrected for the finite cutoff."}, "structure": {"cell": {"a": 9.864, "b": 3.295, "c": 11.552}, "sites": [["Sr", "4c", 0.2444, 0.25, 0.1525], ["In", "4c", 0.0706, 0.25, 0.3891], ["In", "4c", 0.0808, 0.25, 0.8936], ["O", "4c", 0.0814, 0.25, 0.575], ["O", "4c", 0.2929, 0.25, 0.8315], ["O", "4c", 0.3779, 0.25, 0.5215], ["O", "4c", 0.4776, 0.25, 0.2825]], "relaxed_in": "optB86b-vdW", "starting_structure": "a measured one from the Crystallography Open Database", "before_relaxation": {"space_group": "Pnma", "cell": {"a": 9.809, "b": 3.265, "c": 11.449}, "sites": [["Sr", "4c", 0.2447, 0.25, 0.1528], ["In", "4c", 0.0708, 0.25, 0.3889], ["In", "4c", 0.0804, 0.25, 0.8936], ["O", "4c", 0.083, 0.25, 0.571], ["O", "4c", 0.296, 0.25, 0.827], ["O", "4c", 0.379, 0.25, 0.519], ["O", "4c", 0.477, 0.25, 0.278]]}}, "values": {"volume_Å3_per_atom": 13.41, "density_g_per_cm3": 6.74, "formation_energy_eV_per_atom": -2.156, "band_gap_eV": 1.95, "least_direct_gap_eV": 1.98, "magnetic_order": "none"}, "measured": ["Measured at an unlisted temperature: a = 9.809 Å, b = 3.265 Å and c = 11.449 Å (Zeitschrift für anorganische und allgemeine Chemie, 1973; COD 2002261). The relaxed volume is 2.4% larger. In the measured cell, the relaxed fractional coordinates put every atom within 0.06 Å of its measured place."], "notes_on_the_results": {"notes": ["Relaxed SrIn₂O₄: space group Pnma, 28 atoms in the primitive cell, 13.41 Å³ per atom, 6.74 g/cm³", "Neighbours: Sr has 8 O at 2.54 to 2.75 Å. In1 and In2 have 6 O at 2.15 to 2.27 Å [InO₆ octahedron, angles 81 to 106°]. O1, O2 and O3 have 3 In at 2.15 to 2.27 Å and 2 Sr at 2.54 to 2.67 Å. O4 has 3 In (2 at 2.17 and 1 at 2.18 Å) and 2 Sr at 2.74 and 2.75 Å. The shortest Sr–In distance is 3.23 Å, Sr–Sr 3.30 Å and In–In 3.30 Å.", "Formation energy: −2.156 eV per atom, from fcc Sr (space group Fm-3m), tetragonal In (space group I4/mmm) and O₂ molecules.", "Magnetism: no moments survive from a start with parallel spins.", "Band gap (optB86b-vdW): 1.95 eV, indirect, from a point near k = (0.44, 0.19, 0.44) to Γ. The least direct gap is 1.98 eV, at Γ. Here k is in the reciprocal axes of the conventional cell."]}, "run_times": {"this_calculation": ["VASP, optB86b-vdW single point, 2 runs (28 atoms): 2.8 min (12 k-points, spin-polarised, light settings) and 6.0 min (81 k-points) on 32 vCPUs (Intel Xeon).", "The learned potential PET-OMat, finite-difference Hessian to precondition DFT's relaxation (28 atoms): 12 s on 4 vCPUs (AMD EPYC).", "VASP, optB86b-vdW relaxation (28 atoms, 12 k-points, 4 steps): 5.8 min on 32 vCPUs (Intel Xeon).", "VASP, optB86b-vdW single point with band energies (28 atoms, 24 k-points, bands at 99 k-points): 18 min on 32 vCPUs (Intel Xeon).", "Together these used 17 vCPU-hours."]}}